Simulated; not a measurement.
{"formula": "Au2CuAl", "space_group": "Cm", "property": "electric field gradients and quadrupole couplings", "method": {"name": "r²SCAN", "program": "dft", "known_error": "These runs use's own PAW data, which differ from the ground state's."}, "notes": ["The gradients are for atoms at rest. Vzz is the tensor's principal value of largest size. A coupling is the size of eQVzz/h, for the isotope's tabulated quadrupole moment Q (Stone, IAEA, INDC(NDS)-0833, 2021). A site's number counts its element's sites in the structure's order.", "Spin–orbit coupling is left out, which can move the gradients at and beside Au. In our tests it moved some heavy elements' by next to nothing, and Bi's in Bi₂Se₃ by over half."], "caution": "Some of these results are doubtful; see the notes after them.", "structure": {"cell": {"a": 9.316, "b": 3.046, "c": 4.484, "beta": 107.17}, "sites": [["Au", "2a", 0, 0, 0], ["Au", "2a", 0.2213, 0, 0.6579], ["Cu", "2a", 0.4687, 0, 0.4761], ["Al", "2a", 0.7454, 0, 0.1782]], "relaxed_in": "r²SCAN", "starting_structure": "a calculated one from the Alexandria database"}, "values": {"sites": {"Au1": {"Vzz_1e21_V_per_m2": -11.0, "asymmetry": 0.35, "Vzz_axis": "at 71° to its shortest bond (to Al)", "isotope": "197Au", "quadrupole_coupling_size_MHz": 145, "highest_NQR_line_MHz": 74.1}, "Au2": {"Vzz_1e21_V_per_m2": -13.9, "asymmetry": 0.13, "Vzz_axis": "along its bonds to Au and Cu", "isotope": "197Au", "quadrupole_coupling_size_MHz": 183, "highest_NQR_line_MHz": 91.9}, "Cu": {"Vzz_1e21_V_per_m2": -2.36, "asymmetry": 0.68, "isotope": "63Cu", "quadrupole_coupling_size_MHz": 12.5, "highest_NQR_line_MHz": 6.75}, "Al": {"Vzz_1e21_V_per_m2": -0.51, "asymmetry": 0.69, "isotope": "27Al", "quadrupole_coupling_size_MHz": 1.8, "highest_NQR_line_MHz": 0.5}}}, "ground_state": {"method": "r²SCAN", "program": "dft", "energy_above_hull_meV_per_atom": 21, "magnetic_order": "none"}, "notes_on_the_results": {"notes": ["By Löwdin's projections in the DFT code, Au1's d orbitals hold 9.68 electrons, and dxy + dx²−y² − (dxz + dyz)/2 − dz² is +0.01, with z along the axis of Vzz; Au2's d orbitals hold 9.67 electrons, and dxy + dx²−y² − (dxz + dyz)/2 − dz² is 0.00, with z along the axis of Vzz. These counts move charge from anions to cations, so they compare only between sites with like neighbours, and to about 0.03 electron. A positive imbalance makes Vzz more positive, but uneven p orbitals, which aren't counted, often outweigh it.", "The gradient at Au1 and Au2 is less sure than the known error says. Those of linear gold(I) were 11 to 38% too small, and those of square-planar gold(III) up to 1.9 mm/s off, most of all where the measured one is near zero.", "At Cu and Al, a coarser mesh of k-points may change the gradient by up to a quarter, or by 0.04 × 10²¹ V/m² where it is small.", "The remaining notes are on the crystal's structure and ground state.", "The crystal lies 21 meV per atom above another structure of this formula, one from the Materials Project in space group Fm-3m."]}, "run_times": {"this_property": ["r²SCAN single point with electric field gradients (4 atoms, 18,000 k-points): 53 s on 16 vCPUs (Intel Xeon).", "r²SCAN single point with electric field gradients on a coarser k-mesh as a check (4 atoms, 7,290 k-points): 3.2 min on 4 vCPUs (Intel Xeon).", "r²SCAN single point (4 atoms, 3,456 k-points): 29 s on 16 vCPUs (Intel Xeon).", "Together these used 35 vCPU-minutes."]}}